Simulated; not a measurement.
{"material": "amorphous Nd₀.₈Hf₀.₂O₁.₁₆N₀.₂₉ on Ge", "family": "amorphous insulators on silicon, germanium and other cubic channels", "design": {"channel": "Ge", "host": "Nd", "guest": "Hf", "share": 0.2, "nitrogen": 0.2}, "what": "one periodic stack of amorphous Nd₀.₈Hf₀.₂O₁.₁₆N₀.₂₉ and Ge(001), with two interfaces", "formula": "Hf10Nd39Ge88N17O69", "method": "A stack is periodic, with two abrupt interfaces on Ge(001), and has no native oxide, interlayer, hydrogen or fixed charge. The insulator has just enough extra anions to take the electrons of the faces' cut bonds. The insulator was melted and quenched between the faces by the learned potential PET-MAD, with every mass set to 25 u, under restraints that keep the channel whole, its back bonds free of anions, the anions apart and the film unpolarised. Then r²SCAN relaxed it for up to about eight steps at one k-point, with the channel's inner planes held, and lined up the two sides by the potentials at their atoms. The insulator's edges are medians over 6 cells of the glass alone, which PET-MAD quenched and r²SCAN relaxed. They are from PBE0 with 1/ε∞ of exact exchange, in one snapshot of PET-MAD's zero-point and 300 K vibrations. The channel's edges are HSE06's at r²SCAN's lattice, with the valence edge raised as spin–orbit coupling raises r²SCAN's. The code is our DFT code, but for the channel's lattice and spin–orbit shift and the glass's ε∞, which are VASP's.", "check_against_measurements": {"summary": "This method failed its check, against internal photoemission from one group on 12 channels and photoemission from seven groups on silicon. Between channels, a change in the insulator's conduction edge over the channel's valence edge was 0.68 eV off (root mean square), where 0.5 was allowed and predicting no change gives 0.70. A change of insulator was 0.69 eV off for electrons, against 0.64, and 0.87 for holes, against 0.92. Without silica, both were about twice as far off as predicting no change. Against internal photoemission, the conduction edges of insulators other than silica lay 0.5 eV too low on silicon, on average, and 0.5 eV too high on germanium. Barriers for holes were 0.7 eV too high on average, and Al₂O₃'s and HfO₂'s on silicon 0.9 to 2.3 eV too high. Nine of the alloy channels weren't compared, SiGe among them. The channel's gap, which the barrier for electrons subtracts, is unchecked, as are the density, the permittivity and the bonds.", "properties": {}}, "known_limit": "Where our DFT code holds a lanthanide's 4f shell in the core, it uses pslibrary's PAW files with an added f projector. That projector was set by agreement with VASP, so a repeat in VASP isn't wholly independent.", "caveats": ["The potential feels no long-range field, and it sets where the ions near the interface end up, and so the interface's dipole. Melting eight pairs again in r²SCAN moved their mean barriers by up to 0.7 eV, and the standard errors leave that out.", "A stack has a gap if r²SCAN gives it over 0.3 eV at its one k-point. The others are averaged in, and the mean is unsound if they are the majority.", "The learned potential treated Nd as La. DFT has Nd with its 4f shell in the core, so the edges leave out any 4f levels.", "By our own rule, a cell is partly crystallised if its cations' strongest Bragg peak is over half a perfect crystal's. Glassy ones have 0.15 to 0.4 of it, and some lie between.", "The hybrid's gaps of these glasses can miss those of real films by about 2 eV either way. Silica's is 9.9 eV against a measured 8.9 (Afanas'ev and Stesmans, 2000)."], "this_stack": {"electron_barrier_ev": null, "hole_barrier_ev": null, "r2scan_gap_at_one_k_point_ev": 0.034}, "mean_of_all_stacks": {"electron_barrier_ev": null, "hole_barrier_ev": null, "percent_with_a_gap": 30.0}, "partly_crystallised": false, "strongest_bragg_peak_of_the_cations": 0.259, "mean_atom_of_the_channel_faces": {"bonds_to_insulator_anions": 1.688, "bonds_to_insulator_cations": 0.0, "bonds_along_the_face": 0.25, "share_with_under_four_bonds": 0.062}, "largest_force_left_ev_angstrom": 0.473, "quench_ps": 13.8, "structure_from_learned_potential": {"lattice_angstrom": [[11.361, 0.0, 0.0], [0.0, 11.361, 0.0], [0.0, 0.0, 34.296]], "sites_fractional": [["Ge", 0.0352, 0.0286, 0.4058], ["Ge", 0.1925, 0.1931, 0.4131], ["Ge", 0.0057, 0.532, 0.4126], ["Ge", 0.2295, 0.7432, 0.4135], ["Ge", 0.5315, 0.0272, 0.4169], ["Ge", 0.7406, 0.2392, 0.4208], ["Ge", 0.5279, 0.5214, 0.4135], ["Ge", 0.7298, 0.7296, 0.4146], ["Ge", 0.1213, 0.3734, 0.3768], ["Ge", 0.3735, 0.1259, 0.3759], ["Ge", 0.13, 0.8762, 0.3674], ["Ge", 0.3768, 0.6265, 0.3752], ["Ge", 0.6322, 0.372, 0.3734], ["Ge", 0.8702, 0.1306, 0.3731], ["Ge", 0.6272, 0.8796, 0.3736], ["Ge", 0.8694, 0.6325, 0.3693], ["Ge", 0.9978, 0.254, 0.332], ["Ge", 0.2583, 0.0029, 0.3303], ["Ge", 0.9991, 0.7523, 0.3296], ["Ge", 0.2507, 0.4984, 0.334], ["Ge", 0.4985, 0.2519, 0.3331], ["Ge", 0.7525, 0.9996, 0.3315], ["Ge", 0.4984, 0.7532, 0.3328], ["Ge", 0.75, 0.4976, 0.3308], ["Ge", 0.125, 0.125, 0.2899], ["Ge", 0.375, 0.375, 0.2899], ["Ge", 0.125, 0.625, 0.2899], ["Ge", 0.375, 0.875, 0.2899], ["Ge", 0.625, 0.125, 0.2899], ["Ge", 0.875, 0.375, 0.2899], ["Ge", 0.625, 0.625, 0.2899], ["Ge", 0.875, 0.875, 0.2899], ["Ge", 0.0, 0.0, 0.2484], ["Ge", 0.25, 0.25, 0.2484], ["Ge", 0.0, 0.5, 0.2484], ["Ge", 0.25, 0.75, 0.2484], ["Ge", 0.5, 0.0, 0.2484], ["Ge", 0.75, 0.25, 0.2484], ["Ge", 0.5, 0.5, 0.2484], ["Ge", 0.75, 0.75, 0.2484], ["Ge", 0.125, 0.375, 0.207], ["Ge", 0.375, 0.125, 0.207], ["Ge", 0.125, 0.875, 0.207], ["Ge", 0.375, 0.625, 0.207], ["Ge", 0.625, 0.375, 0.207], ["Ge", 0.875, 0.125, 0.207], ["Ge", 0.625, 0.875, 0.207], ["Ge", 0.875, 0.625, 0.207], ["Ge", 0.0, 0.25, 0.1656], ["Ge", 0.25, 0.0, 0.1656], ["Ge", 0.0, 0.75, 0.1656], ["Ge", 0.25, 0.5, 0.1656], ["Ge", 0.5, 0.25, 0.1656], ["Ge", 0.75, 0.0, 0.1656], ["Ge", 0.5, 0.75, 0.1656], ["Ge", 0.75, 0.5, 0.1656], ["Ge", 0.125, 0.125, 0.1242], ["Ge", 0.375, 0.375, 0.1242], ["Ge", 0.125, 0.625, 0.1242], ["Ge", 0.375, 0.875, 0.1242], ["Ge", 0.625, 0.125, 0.1242], ["Ge", 0.875, 0.375, 0.1242], ["Ge", 0.625, 0.625, 0.1242], ["Ge", 0.875, 0.875, 0.1242], ["Ge", 0.0003, 0.0058, 0.0837], ["Ge", 0.2473, 0.2472, 0.083], ["Ge", 0.0003, 0.5029, 0.081], ["Ge", 0.254, 0.7451, 0.0828], ["Ge", 0.5019, 0.9989, 0.0809], ["Ge", 0.7472, 0.2504, 0.0799], ["Ge", 0.51, 0.4951, 0.0808], ["Ge", 0.7492, 0.7461, 0.0813], ["Ge", 0.1274, 0.3749, 0.0407], ["Ge", 0.3652, 0.1177, 0.0402], ["Ge", 0.1369, 0.8877, 0.0457], ["Ge", 0.3866, 0.6254, 0.0414], ["Ge", 0.6203, 0.3632, 0.0325], ["Ge", 0.8851, 0.1329, 0.0402], ["Ge", 0.6197, 0.8642, 0.0387], ["Ge", 0.8732, 0.6234, 0.0375], ["Ge", 0.9971, 0.2741, 0.9939], ["Ge", 0.267, 0.972, 0.9953], ["Ge", 0.0011, 0.7809, 0.0062], ["Ge", 0.291, 0.4669, 0.0041], ["Ge", 0.4135, 0.2794, 0.9965], ["Ge", 0.7699, 0.9821, 0.0057], ["Ge", 0.4786, 0.7624, 0.992], ["Ge", 0.7832, 0.466, 0.9915], ["Nd", 0.4398, 0.4124, 0.7522], ["Nd", 0.4526, 0.8918, 0.6844], ["Hf", 0.223, 0.1663, 0.918], ["O", 0.993, 0.853, 0.7306], ["N", 0.4573, 0.3818, 0.5522], ["O", 0.1006, 0.626, 0.7204], ["O", 0.9066, 0.8951, 0.5274], ["O", 0.2164, 0.9619, 0.8014], ["O", 0.2104, 0.202, 0.4631], ["O", 0.5438, 0.9059, 0.8915], ["N", 0.91, 0.392, 0.9706], ["O", 0.9101, 0.1525, 0.5122], ["N", 0.4567, 0.5633, 0.8786], ["Hf", 0.0468, 0.2184, 0.8432], ["Nd", 0.7915, 0.8412, 0.686], ["Hf", 0.5553, 0.7261, 0.8888], ["Nd", 0.7888, 0.4196, 0.7494], ["O", 0.1096, 0.6437, 0.4285], ["O", 0.4296, 0.157, 0.5188], ["O", 0.6158, 0.0397, 0.818], ["Nd", 0.8909, 0.8042, 0.5869], ["N", 0.3276, 0.4776, 0.8086], ["Nd", 0.1422, 0.484, 0.775], ["Nd", 0.5185, 0.4668, 0.9345], ["Nd", 0.2183, 0.8071, 0.7509], ["O", 0.0893, 0.0771, 0.8785], ["O", 0.4511, 0.5711, 0.6455], ["O", 0.4713, 0.9378, 0.4546], ["Nd", 0.6041, 0.7196, 0.7636], ["O", 0.1694, 0.1144, 0.7113], ["O", 0.7207, 0.9188, 0.7468], ["O", 0.5758, 0.2829, 0.8889], ["O", 0.7986, 0.7811, 0.458], ["N", 0.6309, 0.1325, 0.4397], ["Hf", 0.3826, 0.2302, 0.573], ["Nd", 0.2653, 0.6143, 0.6651], ["Nd", 0.6739, 0.3386, 0.5818], ["O", 0.7279, 0.3977, 0.5136], ["O", 0.2445, 0.8161, 0.4573], ["O", 0.6094, 0.5219, 0.7336], ["O", 0.7173, 0.4076, 0.8135], ["Nd", 0.2752, 0.1356, 0.7656], ["N", 0.4979, 0.6834, 0.9466], ["O", 0.1579, 0.8901, 0.529], ["O", 0.7215, 0.054, 0.9635], ["O", 0.3407, 0.2669, 0.6336], ["Nd", 0.0914, 0.8721, 0.8472], ["O", 0.1147, 0.4855, 0.6497], ["N", 0.916, 0.6421, 0.6338], ["O", 0.8455, 0.6492, 0.72], ["O", 0.7593, 0.206, 0.7442], ["Hf", 0.5026, 0.2207, 0.6578], ["Nd", 0.3816, 0.3321, 0.8549], ["O", 0.9096, 0.1303, 0.8178], ["N", 0.5343, 0.1748, 0.598], ["O", 0.9387, 0.5298, 0.7866], ["O", 0.7278, 0.7029, 0.8837], ["O", 0.4384, 0.2366, 0.7961], ["O", 0.6355, 0.3371, 0.6557], ["O", 0.3573, 0.1079, 0.8791], ["O", 0.3736, 0.6869, 0.7668], ["N", 0.3865, 0.237, 0.9465], ["Nd", 0.2465, 0.8551, 0.5877], ["O", 0.2606, 0.4258, 0.7213], ["O", 0.8247, 0.2098, 0.5991], ["N", 0.632, 0.6215, 0.4362], ["O", 0.0975, 0.7097, 0.7973], ["O", 0.1928, 0.0181, 0.9527], ["Nd", 0.0148, 0.1403, 0.5749], ["Nd", 0.7301, 0.2229, 0.8428], ["Nd", 0.7456, 0.6049, 0.5028], ["Nd", 0.584, 0.9777, 0.5893], ["O", 0.649, 0.9253, 0.5226], ["O", 0.4088, 0.8919, 0.5393], ["Nd", 0.052, 0.5385, 0.5861], ["O", 0.0697, 0.7312, 0.9625], ["Nd", 0.0792, 0.9774, 0.6721], ["O", 0.7619, 0.0669, 0.8865], ["O", 0.9804, 0.5578, 0.8992], ["N", 0.239, 0.6487, 0.5944], ["N", 0.9188, 0.3929, 0.695], ["Hf", 0.3724, 0.6425, 0.8297], ["O", 0.9264, 0.8758, 0.8056], ["O", 0.4169, 0.9689, 0.7511], ["N", 0.1698, 0.3116, 0.8828], ["O", 0.1301, 0.2666, 0.7941], ["O", 0.5572, 0.6764, 0.5204], ["O", 0.7798, 0.6993, 0.8], ["O", 0.0255, 0.3527, 0.5559], ["Nd", 0.7554, 0.8941, 0.8454], ["O", 0.9231, 0.8639, 0.8925], ["O", 0.9297, 0.5053, 0.4558], ["Nd", 0.811, 0.0009, 0.484], ["Nd", 0.4495, 0.5749, 0.5744], ["O", 0.6473, 0.538, 0.5941], ["Nd", 0.832, 0.5343, 0.8452], ["Hf", 0.9722, 0.5607, 0.6836], ["O", 0.2872, 0.509, 0.9538], ["Nd", 0.5303, 0.3064, 0.4904], ["N", 0.9197, 0.3232, 0.8701], ["Hf", 0.9361, 0.7179, 0.7693], ["Nd", 0.1717, 0.2964, 0.6737], ["O", 0.442, 0.2341, 0.7143], ["Nd", 0.6409, 0.5615, 0.6616], ["O", 0.2509, 0.8267, 0.681], ["Hf", 0.0228, 0.383, 0.9126], ["O", 0.6023, 0.7538, 0.6929], ["O", 0.9303, 0.6444, 0.5364], ["N", 0.5179, 0.7576, 0.8288], ["O", 0.7374, 0.8835, 0.6211], ["O", 0.9998, 0.9632, 0.4508], ["Nd", 0.9216, 0.0482, 0.9257], ["O", 0.2303, 0.1285, 0.5626], ["O", 0.0414, 0.1712, 0.642], ["Nd", 0.9289, 0.3407, 0.4992], ["N", 0.0613, 0.2259, 0.9485], ["Nd", 0.8976, 0.0336, 0.7589], ["Nd", 0.4294, 0.9564, 0.8341], ["Nd", 0.5518, 0.1001, 0.9205], ["Hf", 0.519, 0.8377, 0.5016], ["Nd", 0.8386, 0.2171, 0.6659], ["O", 0.8863, 0.0288, 0.6885], ["O", 0.5692, 0.0636, 0.6751], ["O", 0.4554, 0.4362, 0.4483], ["Nd", 0.2684, 0.7012, 0.9325], ["O", 0.0485, 0.927, 0.6083], ["N", 0.3585, 0.8572, 0.9754], ["Nd", 0.5851, 0.0984, 0.7507], ["O", 0.7187, 0.5331, 0.9497], ["O", 0.2686, 0.7527, 0.8639], ["Nd", 0.2758, 0.0346, 0.5007], ["Nd", 0.8741, 0.6941, 0.9324], ["O", 0.4269, 0.899, 0.6202], ["O", 0.8865, 0.8819, 0.9827], ["Nd", 0.0422, 0.7852, 0.4904]]}, "structure_after_r2scan": {"lattice_angstrom": [[11.361, 0.0, 0.0], [0.0, 11.361, 0.0], [0.0, 0.0, 34.296]], "sites_fractional": [["Ge", 0.0344, 0.0277, 0.4103], ["Ge", 0.1946, 0.1918, 0.415], ["Ge", 0.0086, 0.5207, 0.4161], ["Ge", 0.2161, 0.7435, 0.4176], ["Ge", 0.5208, 0.0203, 0.4182], ["Ge", 0.7137, 0.2216, 0.4064], ["Ge", 0.5157, 0.5292, 0.4189], ["Ge", 0.7286, 0.7234, 0.4211], ["Ge", 0.1257, 0.3726, 0.3773], ["Ge", 0.3696, 0.1228, 0.3752], ["Ge", 0.1222, 0.8747, 0.3694], ["Ge", 0.3704, 0.6322, 0.3772], ["Ge", 0.6163, 0.386, 0.3731], ["Ge", 0.8778, 0.125, 0.372], ["Ge", 0.6268, 0.8729, 0.3761], ["Ge", 0.8694, 0.6276, 0.3735], ["Ge", 0.0006, 0.2561, 0.3322], ["Ge", 0.2537, 0.9979, 0.331], ["Ge", 0.9948, 0.7486, 0.3313], ["Ge", 0.2519, 0.4993, 0.3347], ["Ge", 0.4957, 0.2484, 0.3332], ["Ge", 0.7482, 0.9963, 0.3327], ["Ge", 0.4975, 0.7521, 0.3337], ["Ge", 0.7508, 0.4993, 0.3318], ["Ge", 0.125, 0.125, 0.2899], ["Ge", 0.375, 0.375, 0.2899], ["Ge", 0.125, 0.625, 0.2899], ["Ge", 0.375, 0.875, 0.2899], ["Ge", 0.625, 0.125, 0.2899], ["Ge", 0.875, 0.375, 0.2899], ["Ge", 0.625, 0.625, 0.2899], ["Ge", 0.875, 0.875, 0.2899], ["Ge", 0.0, 0.0, 0.2484], ["Ge", 0.25, 0.25, 0.2484], ["Ge", 0.0, 0.5, 0.2484], ["Ge", 0.25, 0.75, 0.2484], ["Ge", 0.5, 0.0, 0.2484], ["Ge", 0.75, 0.25, 0.2484], ["Ge", 0.5, 0.5, 0.2484], ["Ge", 0.75, 0.75, 0.2484], ["Ge", 0.125, 0.375, 0.207], ["Ge", 0.375, 0.125, 0.207], ["Ge", 0.125, 0.875, 0.207], ["Ge", 0.375, 0.625, 0.207], ["Ge", 0.625, 0.375, 0.207], ["Ge", 0.875, 0.125, 0.207], ["Ge", 0.625, 0.875, 0.207], ["Ge", 0.875, 0.625, 0.207], ["Ge", 0.0, 0.25, 0.1656], ["Ge", 0.25, 0.0, 0.1656], ["Ge", 0.0, 0.75, 0.1656], ["Ge", 0.25, 0.5, 0.1656], ["Ge", 0.5, 0.25, 0.1656], ["Ge", 0.75, 0.0, 0.1656], ["Ge", 0.5, 0.75, 0.1656], ["Ge", 0.75, 0.5, 0.1656], ["Ge", 0.125, 0.125, 0.1242], ["Ge", 0.375, 0.375, 0.1242], ["Ge", 0.125, 0.625, 0.1242], ["Ge", 0.375, 0.875, 0.1242], ["Ge", 0.625, 0.125, 0.1242], ["Ge", 0.875, 0.375, 0.1242], ["Ge", 0.625, 0.625, 0.1242], ["Ge", 0.875, 0.875, 0.1242], ["Ge", 0.9974, 0.0057, 0.0836], ["Ge", 0.2483, 0.2446, 0.0824], ["Ge", 0.004, 0.4984, 0.0802], ["Ge", 0.2499, 0.748, 0.0827], ["Ge", 0.5041, 0.9961, 0.0824], ["Ge", 0.7477, 0.2498, 0.0812], ["Ge", 0.5068, 0.4998, 0.0825], ["Ge", 0.7495, 0.7457, 0.0814], ["Ge", 0.1227, 0.3623, 0.0372], ["Ge", 0.3733, 0.1152, 0.0421], ["Ge", 0.1309, 0.8881, 0.0444], ["Ge", 0.3822, 0.6262, 0.0419], ["Ge", 0.6273, 0.3769, 0.0374], ["Ge", 0.8777, 0.129, 0.0399], ["Ge", 0.6145, 0.8601, 0.039], ["Ge", 0.8765, 0.6243, 0.0381], ["Ge", 0.9789, 0.2652, 0.9909], ["Ge", 0.2703, 0.9742, 0.9979], ["Ge", 0.996, 0.7812, 0.0028], ["Ge", 0.2944, 0.4594, 0.0058], ["Ge", 0.4516, 0.2781, 0.0035], ["Ge", 0.7605, 0.9796, 0.0044], ["Ge", 0.4678, 0.7606, 0.991], ["Ge", 0.7791, 0.4763, 0.9928], ["Nd", 0.41, 0.4173, 0.7527], ["Nd", 0.4262, 0.8967, 0.6863], ["Hf", 0.1843, 0.1528, 0.9115], ["O", 0.9674, 0.8676, 0.7282], ["N", 0.4332, 0.3854, 0.5555], ["O", 0.0665, 0.6333, 0.722], ["O", 0.899, 0.9032, 0.53], ["O", 0.195, 0.9683, 0.8019], ["O", 0.2343, 0.1952, 0.4631], ["O", 0.517, 0.9109, 0.8913], ["N", 0.8946, 0.3894, 0.9708], ["O", 0.8971, 0.1624, 0.5122], ["N", 0.4216, 0.5773, 0.8801], ["Hf", 0.0202, 0.2189, 0.8395], ["Nd", 0.7593, 0.8584, 0.6873], ["Hf", 0.5358, 0.735, 0.8874], ["Nd", 0.7554, 0.425, 0.7511], ["O", 0.0993, 0.6414, 0.4338], ["O", 0.4227, 0.1556, 0.5225], ["O", 0.586, 0.0442, 0.8182], ["Nd", 0.8807, 0.8186, 0.5895], ["N", 0.2999, 0.4844, 0.8082], ["Nd", 0.1175, 0.4915, 0.7738], ["Nd", 0.5136, 0.4653, 0.93], ["Nd", 0.1992, 0.8152, 0.7519], ["O", 0.0711, 0.0708, 0.8759], ["O", 0.4211, 0.5678, 0.6499], ["O", 0.459, 0.9425, 0.4576], ["Nd", 0.5773, 0.7213, 0.7629], ["O", 0.1571, 0.1234, 0.7093], ["O", 0.6928, 0.9296, 0.7494], ["O", 0.5503, 0.296, 0.8818], ["O", 0.7942, 0.7766, 0.4645], ["N", 0.6307, 0.1267, 0.4373], ["Hf", 0.3668, 0.2282, 0.5748], ["Nd", 0.2362, 0.621, 0.6682], ["Nd", 0.6442, 0.3476, 0.5863], ["O", 0.6961, 0.4067, 0.5177], ["O", 0.2288, 0.8216, 0.4605], ["O", 0.5813, 0.5249, 0.7354], ["O", 0.6872, 0.4243, 0.8154], ["Nd", 0.2511, 0.1392, 0.7654], ["N", 0.4883, 0.6848, 0.9456], ["O", 0.1457, 0.8887, 0.5317], ["O", 0.7078, 0.0477, 0.9621], ["O", 0.3249, 0.2625, 0.6348], ["Nd", 0.0662, 0.8704, 0.8445], ["O", 0.0892, 0.4871, 0.6523], ["N", 0.9088, 0.6546, 0.6323], ["O", 0.8167, 0.669, 0.7164], ["O", 0.7264, 0.218, 0.7611], ["Hf", 0.4865, 0.2195, 0.6601], ["Nd", 0.3559, 0.3349, 0.8529], ["O", 0.889, 0.1184, 0.8201], ["N", 0.5214, 0.1772, 0.601], ["O", 0.9119, 0.5332, 0.7831], ["O", 0.7076, 0.7068, 0.8811], ["O", 0.4092, 0.2409, 0.7953], ["O", 0.6156, 0.3396, 0.658], ["O", 0.3394, 0.1197, 0.8814], ["O", 0.3523, 0.6936, 0.7644], ["N", 0.4355, 0.2693, 0.9526], ["Nd", 0.2275, 0.8623, 0.5912], ["O", 0.2337, 0.4338, 0.7212], ["O", 0.8139, 0.2402, 0.5949], ["N", 0.627, 0.6187, 0.4426], ["O", 0.0762, 0.7136, 0.7962], ["O", 0.2077, 0.0479, 0.9585], ["Nd", 0.0081, 0.1504, 0.5758], ["Nd", 0.7082, 0.2314, 0.8357], ["Nd", 0.718, 0.6115, 0.5127], ["Nd", 0.563, 0.9811, 0.5905], ["O", 0.6374, 0.9295, 0.5253], ["O", 0.3945, 0.9002, 0.5422], ["Nd", 0.0428, 0.5456, 0.5883], ["O", 0.0566, 0.7293, 0.9587], ["Nd", 0.0507, 0.9902, 0.675], ["O", 0.7252, 0.0796, 0.8838], ["O", 0.9493, 0.5555, 0.8982], ["N", 0.2204, 0.6558, 0.5979], ["N", 0.8667, 0.4112, 0.6922], ["Hf", 0.3446, 0.6479, 0.8303], ["O", 0.9041, 0.8771, 0.8027], ["O", 0.39, 0.9741, 0.753], ["N", 0.1439, 0.3097, 0.8825], ["O", 0.1025, 0.272, 0.7918], ["O", 0.5344, 0.6838, 0.5266], ["O", 0.7557, 0.7054, 0.7976], ["O", 0.0262, 0.3584, 0.5595], ["Nd", 0.7322, 0.8946, 0.8404], ["O", 0.8964, 0.868, 0.8889], ["O", 0.937, 0.4649, 0.4564], ["Nd", 0.8023, 0.0043, 0.4883], ["Nd", 0.4245, 0.5786, 0.5798], ["O", 0.6228, 0.5475, 0.5976], ["Nd", 0.812, 0.545, 0.8419], ["Hf", 0.9434, 0.5684, 0.6826], ["O", 0.2946, 0.5004, 0.9561], ["Nd", 0.5046, 0.3187, 0.496], ["N", 0.8957, 0.3273, 0.8648], ["Hf", 0.9148, 0.7239, 0.7659], ["Nd", 0.167, 0.2993, 0.6729], ["O", 0.4167, 0.2401, 0.7156], ["Nd", 0.6103, 0.5652, 0.6655], ["O", 0.2257, 0.833, 0.6837], ["Hf", 0.9915, 0.3809, 0.9096], ["O", 0.5752, 0.7622, 0.6937], ["O", 0.911, 0.6469, 0.5391], ["N", 0.4924, 0.7637, 0.8281], ["O", 0.7225, 0.8936, 0.6212], ["O", 0.9836, 0.9624, 0.4534], ["Nd", 0.8815, 0.0484, 0.9204], ["O", 0.2138, 0.1285, 0.563], ["O", 0.0219, 0.1844, 0.6426], ["Nd", 0.8982, 0.3535, 0.5111], ["N", 0.0201, 0.2099, 0.9435], ["Nd", 0.8644, 0.037, 0.7591], ["Nd", 0.4083, 0.9596, 0.8328], ["Nd", 0.5399, 0.1114, 0.9141], ["Hf", 0.5047, 0.8437, 0.5054], ["Nd", 0.8276, 0.2322, 0.6607], ["O", 0.8577, 0.0488, 0.69], ["O", 0.549, 0.064, 0.6804], ["O", 0.4365, 0.4417, 0.4505], ["Nd", 0.2671, 0.689, 0.9303], ["O", 0.035, 0.9377, 0.6108], ["N", 0.3397, 0.8471, 0.9769], ["Nd", 0.5554, 0.1044, 0.7521], ["O", 0.71, 0.5455, 0.9525], ["O", 0.2367, 0.7541, 0.8649], ["Nd", 0.2665, 0.0321, 0.5044], ["Nd", 0.856, 0.7012, 0.9292], ["O", 0.4057, 0.9094, 0.6222], ["O", 0.8754, 0.8791, 0.9809], ["Nd", 0.0258, 0.7889, 0.494]]}, "definitions": "The barrier for holes is the channel's valence edge less the insulator's, and that for electrons is the insulator's conduction edge less the channel's. By our own rule, the glass's valence edge passes over one filled level for every 20 anions, which in oxides usually puts it 0.2 to 0.7 eV under the highest, and with nitrogen can put it further. Its conduction edge passes over up to as many empty levels that are spread over fewer than ten atoms.", "notes_on_the_results": {"why_null": "Most of this design's stacks have no gap, so charge can cross their interfaces and pin the line-up. The mean barriers are left null, as are those of each stack with no gap."}, "run_times": ["r²SCAN and HSE06 on the channel's crystal in our DFT code (8 atoms): 44 s on 16 vCPUs (Intel Xeon).", "melt, quench and vibrations of the glass with PET-MAD, 6 runs (98 atoms): 1,474 to 2,121 s each on 4 vCPUs (AMD EPYC).", "r²SCAN relaxation of the glass in our DFT code, 6 runs (98 atoms): 288 to 1,120 s each on 16 vCPUs (AMD EPYC, Intel Xeon).", "levels of the glass in our DFT code, once with HSE06 and twice with dielectric-dependent PBE0, 6 runs (98 atoms): 275 to 828 s each on 16 vCPUs (AMD EPYC, Intel Xeon).", "melt and quench of the insulator on the channel with PET-MAD, 10 runs (223 atoms): 652 to 1,247 s each on 16 vCPUs (AMD EPYC, Intel Xeon).", "r²SCAN relaxation of the stack in our DFT code, 10 runs (223 atoms): 467 to 997 s each on 16 vCPUs (AMD EPYC, Intel Xeon)."]}